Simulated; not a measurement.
{"formula": "BaCuF6", "space_group": "P-1", "property": "magnetic ground state among collinear orders", "method": {"name": "r²SCAN", "program": "dft", "known_error": "On insulators without a U in our tests, it told rightly whether a magnet has a net moment or is an antiferromagnet in 124 of 135, missed measured ordered moments by 0.4 μB on average, and gave an order to 9 of 22 that really have none. Its competing phases and elements may have used any of our builds. Put on one zero, their energies agreed within 0.13 meV per atom in nine of ten, but about one magnetic run in fifty ended in another state."}, "notes": ["The moments are spins alone, and a site's is that within a sphere whose radius is about 0.4 of its atom's shortest bond.", "A label such as F3 counts that element's sites, in the structure's order."], "caution": "Some of these results are doubtful; see the notes after them.", "structure": {"cell": {"a": 4.655, "b": 4.839, "c": 4.952, "alpha": 97.47, "beta": 98.89, "gamma": 98.61}, "sites": [["Ba", "1a", 0, 0, 0], ["Cu", "1h", 0.5, 0.5, 0.5], ["F", "2i", 0.185, 0.5669, 0.282], ["F", "2i", 0.2782, 0.1919, 0.5661], ["F", "2i", 0.4235, 0.731, 0.8158]], "relaxed_in": "r²SCAN", "starting_structure": "a calculated one from the Open Quantum Materials Database"}, "values": {"magnetic_order": "antiferromagnetic", "kind_of_order_is_decided_in_this_method": true, "net_moment_μB_per_formula_unit": 0.0, "site_moments_μB": {"Cu": [0.55, -0.55], "F3": [0.2, -0.2]}, "list_of_orders": [{"order": "the ground state's order (spins opposed in all of the Cu–Cu pairs at 4.65 Å, all at 4.84 Å and none at 4.95 Å)", "energy_meV_per_magnetic_atom": -2.8}, {"order": "spins opposed in none of the Cu–Cu pairs at 4.65 Å, all at 4.84 Å and none at 4.95 Å", "energy_meV_per_magnetic_atom": -2.2}, {"order": "spins opposed in all of the Cu–Cu pairs at 4.65 Å, all at 4.84 Å and all at 4.95 Å", "energy_meV_per_magnetic_atom": -1.8}, {"order": "spins opposed in all of the Cu–Cu pairs at 4.65 Å, none at 4.84 Å and all at 4.95 Å", "energy_meV_per_magnetic_atom": -1.3}, {"order": "parallel spins", "energy_meV_per_magnetic_atom": 0}]}, "ground_state": {"method": "r²SCAN", "program": "dft", "energy_above_hull_meV_per_atom": 2}, "notes_on_the_results": {"notes": ["By their coarse meshes of k-points, the list's energies can be several meV off.", "Spins are opposed in all of the Cu–Cu pairs at 4.65 Å and in all at 4.84 Å. The spins form alternating (1 −1 0) layers, 3.6 Å apart.", "This is the lowest state found from nine collinear starts. The list's distances and energies, per Cu, are from rougher runs with fewer k-points, on the structure relaxed from parallel spins. With the full k-points, and relaxed only where that promised a gain, this state lies 2.8 meV per Cu below parallel spins. Relaxing this order promised next to no gain, so its structure is the one to which the parallel start relaxed. The list leaves out further states, from −1.3 up.", "Without a U, the gap in r²SCAN of a compound with moments on an open d shell can be several times too narrow."]}}